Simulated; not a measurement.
{"formula": "MnPd4Pt", "space_group": "P2/m", "property": "orbital make-up of the electronic states", "method": {"name": "r²SCAN, with Löwdin's projections of the states", "program": "our DFT code", "known_error": "In our tests on 61 crystals, our DFT code and VASP agreed within 0.05 eV on a centre and 1 point on a share nine times in ten, but another choice of orbitals often changes a share by 10 to 60% of itself, and typically moves a centre by 0.1 eV, or by 0.3 for an early metal's d and 0.7 for a metal's p."}, "notes": ["Our DFT code projects the states on free atoms' orbitals, made orthogonal by Löwdin's method, and our own script averages over energy, so counts and shares are approximate.", "A shell's centre is the mean energy of the middle 80% of its filled states, over all its element's atoms, and its marks are the means around their 10% and 90% points. Its count includes its share of the bonds, so a formally empty shell has one too.", "Energies are from the Fermi level, and states are counted down to −12 eV. A shell may have gaps between its marks, so its centre is a mean and needn't be a level. Weight in a distant band can pull a mark far out, and the centre too.", "Densities of states are of both spins, and are converged to about 5%, except beside narrow peaks and in dips. Those at the Fermi level are averaged over about 0.1 eV, so beside a steep edge they take in its tail.", "The rest of the states lies in shells that aren't named, such as most elements' outer s, or in no orbital, as between the atoms. Most metals' empty p shells aren't projected on, so their neighbours' counts and shares take in part of that weight.", "These states are calculated without spin–orbit coupling, which would split Pt 5d.", "The remaining notes are on the crystal's structure and ground state.", "r²SCAN can give a metal moments that are too large, or that the real one lacks, and can choose the wrong order."], "structure": {"cell": {"a": 4.766, "b": 2.792, "c": 6.724, "beta": 90.09}, "sites": [["Mn", "1a", 0, 0, 0], ["Pd", "2m", 0.3321, 0, 0.671], ["Pd", "2n", 0.1651, 0.5, 0.3304], ["Pt", "1e", 0.5, 0.5, 0]], "relaxed_in": "r²SCAN", "starting_structure": "a calculated one from the Alexandria database"}, "values": {"filled_shells": {"Mn 3d": {"electrons_per_atom": 5.4, "centre_eV": -3.07, "lower_mark_eV": -4.9, "upper_mark_eV": -1.1}, "Pd 4d": {"electrons_per_atom": 9.3, "centre_eV": -2.61, "lower_mark_eV": -4.7, "upper_mark_eV": -0.6}, "Pt 5d": {"electrons_per_atom": 9.0, "centre_eV": -3.22, "lower_mark_eV": -5.3, "upper_mark_eV": -0.7}}, "states_at_the_fermi_level_per_eV_per_atom": 1.14, "mean_states_per_eV_per_atom_in_ranges_from_the_fermi_level": {"−1.5 to 0 eV": 1.53, "−0.3 to 0 eV": 1.43, "0 to 0.3 eV": 0.67, "0 to 1.5 eV": 0.42}, "shares_at_the_fermi_level_percent": {"Pd 4d": 72, "Pt 5d": 19, "Mn 3d": 2, "the rest": 7}, "states_at_the_fermi_level_per_eV_per_atom_of_its_element": {"Mn 3d": 0.13, "Pd 4d": 1.24, "Pt 5d": 1.28}}, "ground_state": {"method": "r²SCAN", "program": "our DFT code", "energy_above_hull_meV_per_atom": 28, "magnetic_order": "antiferromagnetic"}, "notes_on_the_results": {"notes": ["Within 1.5 eV of the Fermi level the density of states, per eV and atom and averaged over about 0.1 eV, is highest (1.89) at −1.25 eV. Within 1.5 eV of the Fermi level it is lowest (0.30) at +1.05 eV.", "The remaining notes are on the crystal's structure and ground state.", "The crystal lies 28 meV per atom above another structure of this formula, one built by analogy with a form of MgPd₄Pt, in space group Cmmm."]}, "run_times": {"this_property": ["Our DFT code, r²SCAN single point with density of states (12 atoms, 336 k-points, 1,680-point k-mesh for the density of states, spin-polarised): 82 s on 16 vCPUs (AMD EPYC)."]}}